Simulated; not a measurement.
{"reaction": "AuMe3(PMe3) → AuMe3 + PMe3", "what": "Loss of PMe3 from trimethyl(trimethylphosphine)gold as a neutral molecule, in the gas", "ligands": {"Me": "methyl", "PMe3": "trimethylphosphine"}, "about": "Each species is calculated as one uncharged molecule in vacuum, in its lowest form found, whatever its form in a real solid, liquid or vapour. Molecules are chosen to fill series, and some have never been made.", "series": ["Loss of PMe3 from MMe3(PMe3) as a neutral molecule, in the gas", "Loss of L from AuMe3L as a neutral molecule, in the gas"], "method": {"program": "The DFT code, in Gaussian basis sets, with all electrons and scalar relativity (X2C).", "structures": "Shapes, conformers and spins were searched with the learned potential OrbMol-v2. The lowest few of each spin were then relaxed in PBE0-D3(BJ), which also gave the harmonic vibrations. That used x2c-TZVPPall on C and H, and the energies' basis on other atoms.", "energies": "Single points on those structures, each with a search for lower electronic states, in x2c-TZVPPall (quadruple zeta from K on) with added diffuse functions, and with no counterpoise correction. Open shells are unrestricted, and so is a singlet where that lowers it. Each species has the spin that is lowest in ωB97M-V, which is the main method. ωB97M(2) is a double hybrid. Its second-order term can fail badly for a partly filled d shell, above all in the first row.", "CCSD(T)": "On restricted Hartree–Fock orbitals, in x2c-TZVPPall, plus MP2's change on going to x2c-QZVPPall with added diffuse functions. Hf to Hg instead have cc-pwCVTZ-PP and cc-pwCVQZ-PP, with core potentials. The valence is correlated, with any shells just under it, and the rest is frozen. It isn't extrapolated to a complete basis.", "thermal_terms": "An ideal gas at 1 bar, of rigid rotors with PBE0-D3(BJ)'s unscaled harmonic vibrations. The entropy of modes under about 100 cm⁻¹ is damped by Grimme's formula. Only one conformer counts, so entropies and free energies of floppy molecules are rough. All the methods share these terms, and the spin–orbit shift.", "charges_and_bond_orders": "Intrinsic charges and spin populations come from the DFT code's own form of intrinsic atomic orbitals, and bond orders are Wiberg–Mayer indices in similar orbitals.", "spin_orbit_coupling": "Its shift is that of self-consistent two-component PBE0, in a triple-zeta basis with spin–orbit core potentials on heavy atoms. A light degenerate radical has its first-order lowering instead, and a free F, Cl or Br atom has its hydride's shift plus that lowering (an atom's from the DFT code's built-in PBE atom)."}, "check_against_measurements": "On 25 measured binding enthalpies of neutral ligands (mostly CO on transition metals, and amines and ethers on group 13), ωB97M-V is off by a mean of 13 kJ/mol (12%), and misses the marks that were set beforehand. Its changes between like molecules are 52% off, and 23 of the 27 clear ones have the right sign. The other methods' mean errors are PBE0-D3(BJ) 14% (a miss), r²SCAN-D4 17% (a miss), ωB97M(2) 27% (a miss), CCSD(T) 9.9% on 18. CCSD(T)'s leaves out 2 cases with a free Cu atom or opposed spins, withheld by a rule made after this check showed that such values can be far off.", "check_of_the_search": "Of 139 random reactions that were searched again, with 2.5 times the effort and other random starts, 0 of 263 species and 2 of 32 saddles came out over 4 kJ/mol lower. The largest fall in a barrier was 41 kJ/mol (13%). The reaction enthalpies moved by a mean of 0.1 kJ/mol (0.04%). That leaves out 1 whose repeat hadn't ended.", "products_less_reactants": {"enthalpy_at_298_K_kJ_per_mol": {"ωB97M-V": 176.2, "PBE0-D3(BJ)": 181.9, "r²SCAN-D4": 178.9, "ωB97M(2)": 183.5, "CCSD(T)": 173.2}, "agreement": "The 5 values agree on its sign. They span 10 kJ/mol, or 6% of ωB97M-V's.", "its_parts_kJ_per_mol": {"ωB97M-V electronic energy": 185.5, "spin–orbit shift": -0.5, "PBE0-D3(BJ) zero-point energy": -10.1, "heating to 298 K": 1.3}, "PBE0-D3(BJ)_entropy_at_298_K_J_per_mol_K": 180, "ωB97M-V_Gibbs_energy_at_1_bar_kJ_per_mol": {"298 K": 123, "500 K": 86, "700 K": 51}, "D3(BJ)_dispersion's_part_of_PBE0's_value_kJ_per_mol": 24.5}, "the_broken_bond_in_PBE0-D3(BJ)": {"ligand": "PMe3", "distances_Å": {"Au–P": 2.329}, "bond_order": 0.39, "relaxed_force_constant_N_per_m": 162, "ligand's_intrinsic_charge_e": 0.3, "ligand's_Bader_charge_e": 0.41, "electronic_energy_to_part_the_unrelaxed_fragments_kJ_per_mol": 212, "their_relaxation_afterwards_kJ_per_mol": {"the rest": -13, "the ligand": -8}}, "ceilings_on_the_rate": {"method": "A rough ceiling, as no path was searched: the equilibrium constant, times the rate at which the two products would rejoin if every collision of hard spheres 5 Å across did so, and at most kT/h. A barrier to rejoining, a change of spin or the need to line up makes the real rate lower, perhaps by powers of ten. It's the forward rate alone, in the high-pressure limit, so a small molecule at a reactor's pressure can be far slower, and a surface far faster. The rates aren't checked against measurements, and an error of 10 kJ/mol changes one 8-fold at 300 °C. The methods share their entropies, whose error can be tenfold too, and isn't in the spread.", "200 °C": {"log10_of_the_rate_per_s": {"ωB97M-V": -0.3, "PBE0-D3(BJ)": -1.0, "r²SCAN-D4": -0.6, "ωB97M(2)": -1.1, "CCSD(T)": 0.0}, "spread_across_methods_in_powers_of_ten": 1.1, "in_ωB97M-V": {"set_by": "the products' parting", "ΔH_kJ_per_mol": 174, "log10_of_the_prefactor_of_exp(−ΔH/RT)_per_s": 18.9}}, "300 °C": {"log10_of_the_rate_per_s": {"ωB97M-V": 3.0, "PBE0-D3(BJ)": 2.5, "r²SCAN-D4": 2.7, "ωB97M(2)": 2.3, "CCSD(T)": 3.3}, "spread_across_methods_in_powers_of_ten": 0.9, "in_ωB97M-V": {"set_by": "the products' parting", "ΔH_kJ_per_mol": 173, "log10_of_the_prefactor_of_exp(−ΔH/RT)_per_s": 18.7}}, "400 °C": {"log10_of_the_rate_per_s": {"ωB97M-V": 5.3, "PBE0-D3(BJ)": 4.9, "r²SCAN-D4": 5.1, "ωB97M(2)": 4.7, "CCSD(T)": 5.5}, "spread_across_methods_in_powers_of_ten": 0.8, "in_ωB97M-V": {"set_by": "the products' parting", "ΔH_kJ_per_mol": 171, "log10_of_the_prefactor_of_exp(−ΔH/RT)_per_s": 18.6}}}, "species": [{"species": "AuMe3(PMe3)", "name": "trimethyl(trimethylphosphine)gold", "formula": "C6H18AuP", "spin": "singlet", "spins_tried": ["singlet", "triplet"], "starts_relaxed": {"by the learned potential": 46, "by DFT, until clearly higher": 4}, "in_PBE0-D3(BJ)": {"bonds_to_the_centre": [{"ligand": "Me", "count": 2, "distances_Å": {"Au–C": 2.111}, "bond_order": 0.48, "relaxed_force_constant_N_per_m": 207, "ligand's_intrinsic_charge_e": -0.45}, {"ligand": "Me", "count": 1, "distances_Å": {"Au–C": 2.063}, "bond_order": 0.58, "relaxed_force_constant_N_per_m": 241, "ligand's_intrinsic_charge_e": -0.32}, {"ligand": "PMe3", "count": 1, "distances_Å": {"Au–P": 2.329}, "bond_order": 0.39, "relaxed_force_constant_N_per_m": 162, "ligand's_intrinsic_charge_e": 0.3}], "angles_degrees": {"C–Au–C": [88, 176], "C–Au–P": [90, 93, 179]}, "centre's_charge_e": {"intrinsic": 0.91, "Bader": 0.32}, "dipole_moment_D": 5.49, "highest_filled_level_eV": -6.14, "orbital_gap_eV": 5.65, "zero_point_energy_kJ_per_mol": 587.7, "entropy_at_298_K_J_per_mol_K": 509, "strongest_harmonic_infrared_bands_[cm⁻¹,km/mol]": [[974, 142], [3026, 108], [3046, 54], [3102, 74], [3134, 55]], "atoms_Å": "Au 0.000 0.000 0.000; C -1.394 1.104 1.138; H -1.869 0.567 1.964; H -2.185 1.461 0.473; H -0.894 1.980 1.555; C 0.377 1.717 -1.080; H -0.239 2.550 -0.744; H 0.181 1.518 -2.135; H 1.432 1.975 -0.970; C 1.418 -0.986 -1.205; H 2.241 -1.380 -0.601; H 0.968 -1.827 -1.741; H 1.841 -0.304 -1.944; C 0.388 -3.449 0.809; P -0.462 -1.908 1.252; C -2.216 -2.377 1.227; C -0.081 -1.709 3.015; H 1.466 -3.299 0.870; H 0.095 -4.264 1.473; H 0.145 -3.713 -0.220; H -2.503 -2.630 0.206; H -2.818 -1.529 1.551; H -2.406 -3.232 1.878; H -0.369 -2.594 3.586; H -0.611 -0.837 3.399; H 0.989 -1.537 3.132"}}, {"species": "AuMe3", "name": "trimethylgold", "formula": "C3H9Au", "spin": "singlet", "spins_tried": ["singlet", "triplet"], "starts_relaxed": {"by the learned potential": 22, "by DFT, until clearly higher": 2}, "in_PBE0-D3(BJ)": {"bonds_to_the_centre": [{"ligand": "Me", "count": 2, "distances_Å": {"Au–C": 2.084}, "bond_order": 0.49, "relaxed_force_constant_N_per_m": 219, "ligand's_intrinsic_charge_e": -0.46}, {"ligand": "Me", "count": 1, "distances_Å": {"Au–C": 2.013}, "bond_order": 0.89, "relaxed_force_constant_N_per_m": 255, "ligand's_intrinsic_charge_e": 0.02}], "angles_degrees": {"C–Au–C": [90, 94, 176]}, "centre's_charge_e": {"intrinsic": 0.9, "Bader": 0.42}, "dipole_moment_D": 0.74, "highest_filled_level_eV": -6.49, "orbital_gap_eV": 3.96, "zero_point_energy_kJ_per_mol": 282.2, "entropy_at_298_K_J_per_mol_K": 374, "strongest_harmonic_infrared_bands_[cm⁻¹,km/mol]": [[505, 136], [3008, 46], [3087, 36], [3092, 36], [3118, 40]], "atoms_Å": "Au 0.000 0.000 0.000; C -0.907 1.196 1.446; H -0.396 1.160 2.411; H -0.978 2.241 1.136; H -1.928 0.822 1.597; C 1.737 0.982 0.265; H 1.510 2.037 0.142; H 2.047 0.755 1.282; H 2.440 0.614 -0.476; C 0.785 -1.257 -1.460; H 1.640 -1.835 -1.098; H 1.098 -0.709 -2.353; H 0.007 -1.970 -1.762"}}, {"species": "PMe3", "name": "trimethylphosphine", "formula": "C3H9P", "smiles": "CP(C)C", "spin": "singlet"}], "run_times": ["search over shapes, conformers and spins, with the learned potential OrbMol-v2, 3 runs (13 to 26 atoms): 17 to 224 s each on 4 vCPUs (AMD EPYC).", "PBE0-D3(BJ) relaxations and vibrations, in the DFT code (26 atoms): 419 s on 16 vCPUs (AMD EPYC).", "single points in four functionals, with PBE0's charges and bond orders, in the DFT code (26 atoms): 191 s on 16 vCPUs (AMD EPYC).", "PBE0-D3(BJ) relaxations and vibrations, in the DFT code (13 atoms): 143 s on 8 vCPUs (AMD EPYC).", "single points in four functionals, with PBE0's charges and bond orders, in the DFT code (13 atoms): 111 s on 8 vCPUs (AMD EPYC).", "PBE0-D3(BJ) relaxations and vibrations, in the DFT code (13 atoms): 23 s on 4 vCPUs (AMD EPYC).", "single points in four functionals, with PBE0's charges and bond orders, in the DFT code (13 atoms): 56 s on 4 vCPUs (AMD EPYC).", "PBE0 single points without and with spin–orbit coupling, in the DFT code (26 atoms): 16 s on 8 vCPUs (AMD EPYC).", "CCSD(T) in a triple-zeta basis, and MP2 in a quadruple-zeta one, in the DFT code (26 atoms): 31 s on one H200.", "PBE0 single points without and with spin–orbit coupling, in the DFT code, 2 runs (13 atoms): 5 to 10 s each on 4 vCPUs (AMD EPYC).", "CCSD(T) in a triple-zeta basis, and MP2 in a quadruple-zeta one, in the DFT code, 2 runs (13 atoms): 18 to 94 s each on 16 vCPUs (AMD EPYC).", "PBE0-D3(BJ) single points of the two unrelaxed fragments, in the DFT code (13 atoms): 10 s on 8 vCPUs (AMD EPYC)."]}